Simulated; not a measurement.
{"formula": "YSc2Ir", "space_group": "Pnma", "property": "Bader charges", "method": {"name": "r²SCAN, with Bader's analysis of the density", "program": "our DFT code", "known_error": "In our tests on over 100 crystals, our DFT code's and VASP's mean charges of an element differed by 0.01 e in the median, and by about 0.3 e at most, in perchlorates, where our DFT code's match a calculation with all the electrons."}, "notes": ["A Bader charge is not an oxidation state: in a salt it's usually smaller, and in an alloy it also counts how the atoms share the space.", "Our own script averages the atoms' charges, and gives any maximum of the density on a bond between two like atoms of a non-metal or metalloid to those atoms.", "Electrons between the atoms, as in an electride, count as an atom's unless the density has a maximum there.", "The values leave out spin–orbit coupling."], "caution": "The crystal's structure or ground state is in some doubt; see the notes after the results.", "values": {"mean_charges_e": {"Y": 1.21, "Sc": 1.07, "Ir": -3.36}, "mean_basin_volumes_Å3": {"Y": 20.1, "Sc": 16.6, "Ir": 39.7}}, "structure": {"cell": {"a": 7.091, "b": 8.65, "c": 6.057}, "sites": [["Y", "4c", 0.0329, 0.25, 0.1189], ["Sc", "8d", 0.1715, 0.0623, 0.6627], ["Ir", "4c", 0.3839, 0.25, 0.9318]], "relaxed_in": "r²SCAN", "starting_structure": "a calculated one from the Alexandria database"}, "ground_state": {"method": "r²SCAN", "program": "our DFT code", "energy_above_hull_meV_per_atom": 48, "magnetic_order": "ferromagnetic", "kind_of_order_is_decided_in_this_method": false}, "notes_on_the_results": {"notes": ["The remaining notes are on the crystal's structure and ground state.", "DFT often gives a metal weak moments that the real one lacks, so this one's may not be real."]}, "run_times": {"this_property": ["Our DFT code, r²SCAN single point with Bader charges (16 atoms, 240 k-points, spin-polarised): 42 s on 16 vCPUs (AMD EPYC)."]}}